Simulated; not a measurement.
{"formula": "LaAuSbS", "space_group": "R-3m", "property": "band gap", "method": {"name": "HSE06, without phonons or spin–orbit coupling, but for the values that name the coupling", "program": "dft", "known_error": "In our tests HSE06 closed several narrow gaps, of up to 0.3 eV, and an optical one of 0.75 eV. A zero can also be false where the real crystal has a lower symmetry."}, "notes": ["The calculation keeps the crystal's symmetry, so it could miss a gap that needs orbitals or charges to order, or atoms to pair."], "structure": {"cell": {"a": 4.643, "c": 34.232}, "sites": [["La", "6c", 0, 0, 0.1107], ["Au", "6c", 0, 0, 0.3791], ["Sb", "6c", 0, 0, 0.2941], ["S", "6c", 0, 0, 0.1967]], "relaxed_in": "r²SCAN+rVV10", "starting_structure": "a calculated one from the Alexandria database"}, "values": {"band_gap_eV": 0.0, "band_gap_with_spin_orbit_eV": 0.0}, "ground_state": {"method": "r²SCAN+rVV10", "program": "dft", "energy_above_hull_meV_per_atom": 135, "band_gap_eV": 0.0, "band_gap_with_spin_orbit_eV": 0.0, "magnetic_order": "none"}, "notes_on_the_results": {"notes": ["When HSE06 is made self-consistent with spin–orbit coupling, there is still no gap."]}, "run_times": {"this_property": ["HSE06 single point with band energies (8 atoms, 100 k-points, bands at 6 k-points): 28 s on 16 vCPUs (AMD EPYC).", "r²SCAN+SOC single point with band energies (8 atoms, 144 k-points, with a search for the band edges over many further k-points): 18 s on 16 vCPUs (AMD EPYC).", "HSE06+SOC single point with band energies (8 atoms, 100 k-points, bands at 4 k-points): 2.3 min on 32 vCPUs (AMD EPYC).", "r²SCAN single point, 2 runs (8 atoms): 7 s (50 k-points) and 13 s (512 k-points) on 4 vCPUs (AMD EPYC).", "r²SCAN single point with band energies (8 atoms, 338 k-points, bands at 126 k-points): 9 s on 16 vCPUs (AMD EPYC).", "Together these used 91 vCPU-minutes."]}}